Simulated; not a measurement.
{"material": "Ta(110) on MgTiO₃(10−14) (ilmenite structure)", "family": "metal films on oxides and halides", "design": {"metal": "Ta(110)", "substrate": "MgTiO3(10-14)"}, "interface": "Ta(110) on MgTiO₃(10−14) (ilmenite structure)", "metal_structure": "bcc", "model": "A clean film on a clean face, at 0 K. It is strained to a common cell with at least six of its atoms to a layer, and never to a smaller one or a multiple of that, even where the two lattices match, so it usually meets the face at many different sites. The work of adhesion is the work to part them, or twice the metal's surface energy if that is less. The contact angle follows from it by the Young–Dupré equation.", "method": "r²SCAN+rVV10 with PAW at 450 eV, in the DFT code. The learned potential PET-MAD searched for the face's reconstruction and the film's placing, and DFT relaxed the lowest that it found, with the ceramic's lower half held and the film's outer layers rigid. There is no dipole correction. Each material's crystal and surface energy, and an insulator's band edges, were calculated once beforehand, and aren't among this design's timed runs.", "check_against_measurements": {"summary": "The work of adhesion was compared with published wetting, mostly read at second hand (Harding 1970, Ogino 1973, Li 1992, Gladkikh 2015, and others). Nearly all is of liquid drops, whose works were divided by 0.78, the median ratio of the liquids' measured tensions to the calculated surface energies. On 46 pairs, changes were 0.73 J/m² off, against 0.84 for predicting none, but changes of substrate alone were no better than predicting none, and Fe, Co and Ni on silica came out about 1 J/m² too low. So the least change is supported only for a change of metal. A single contact angle, fitted to all pairs, does better, at 0.60. Pairs that reacted in the laboratory were left out, though some are allowed here, such as Ti on MgO. The angle was not scored, and the height and the barrier are unchecked. Three pairs that were found later, on Y₂O₃ and BaTiO₃, were missed by 0.4 to 0.6 J/m², and leave those figures nearly as they are. Only 16 of the listed crystals were compared, so the rest are unchecked, as are films of Sb, Bi and compounds.", "properties": {"work of adhesion": {"bar": "missed, with an error in a change of 0.73 J/m² where at most 0.45 was allowed, and 73% of signs right where 80% were needed", "least_change_taken_as_resolved": "0.8 J/m²"}}, "failed": {"a work of adhesion's change between two substrates": "an error in a change of 0.68 J/m², against a bar of 0.45 and 0.60 for predicting no change"}}, "known_limit": "The work to part is the strained film's, while the metal's surface energy is the unstrained one. The contact angle, the cap on the work of adhesion and any interface energy therefore mix the two, and may be biased where the strain changes the film's area by over 5%, as it does in this cell. The size of that bias wasn't calculated.", "warnings": ["A barrier below about 1 eV may be no barrier at all, since r²SCAN's Fermi level stops near its own conduction edge, which lies up to 0.8 eV below HSE06's.", "There is no Hubbard U, and no spin unless the metal is a magnet, so electrons that pass to the oxide's cations are poorly described."], "work_of_adhesion_J_per_m2": 2.05, "work_to_part_J_per_m2": 2.05, "work_to_part_before_sides_relax_J_per_m2": 3.54, "work_to_part_by_PET_MAD_J_per_m2": 1.77, "given_back_as_sides_relax_J_per_m2": {"film": 0.19, "ceramic": 1.3}, "contact_angle_degrees": 106, "metal_surface_energy_J_per_m2": 2.86, "ceramic_surface_energy_mean_of_both_faces_J_per_m2": 1.35, "first_layer_above_highest_ceramic_atom_angstrom": 1.41, "first_layer_to_nearest_ceramic_atom": {"Ta–O": {"least_angstrom": 2.09, "mean_angstrom": 2.3, "film_atoms": 9, "film_atoms_near_the_least": 8, "near_means_within_angstrom": 0.35}, "Ta–Mg": {"least_angstrom": 2.99, "mean_angstrom": 3.35, "film_atoms": 9, "film_atoms_near_the_least": 5, "near_means_within_angstrom": 0.35}, "Ta–Ti": {"least_angstrom": 2.68, "mean_angstrom": 3.32, "film_atoms": 9, "film_atoms_near_the_least": 3, "near_means_within_angstrom": 0.35}}, "in_the_top_angstrom_of_a_cell_of_the_bare_face": "3 O and 1 Ti", "area_angstrom2": 74.9, "film_principal_strains": [0.0626, 0.0203], "angle_as_laid_between_film_shortest_in_plane_bond_and_face_shortest_repeat_degrees": 16.4, "k_mesh": [3, 3, 1], "electron_barrier_with_HSE06_edges_eV": 0.82, "ceramic_HSE06_gap_on_its_mesh_eV": 5.34, "barrier_range_over_the_middle_atoms_eV": 0.25, "barrier_definition": "The bulk's HSE06 conduction edge, lined up on the electrostatic potential at the slab's middle atoms, less the slab's r²SCAN+rVV10 Fermi level. The range is the span of those atoms' line-ups. That span is between single sites of a thin, relaxed slab, and isn't the mean's error. In 173 test designs the innermost atoms alone moved the mean by at most about 0.25 eV.", "bulk_HSE06_and_r2SCAN_edges_seconds_on_16_CPUs": 20, "crystals": ["MgTiO₃ is indexed in R-3, with a = 5.043 Å, c = 13.833 Å, as DFT relaxed it. It started from the Crystallography Open Database's entry 9003758, which PET-MAD relaxed first."], "structure_relaxed_by_PET_MAD": {"cell_angstrom": [[-3.312, 8.345, 0.0], [-8.978, 0.0, 0.0], [0.0, 0.0, 29.885]], "elements": ["O", "O", "O", "O", "O", "O", "Mg", "Mg", "Ti", "Ti", "Ti", "Ti", "Mg", "Mg", "O", "O", "O", "O", "O", "O", "O", "O", "O", "O", "O", "O", "Mg", "Mg", "Ti", "Ti", "Ti", "Ti", "Mg", "Mg", "O", "O", "O", "O", "O", "O", "O", "O", "O", "O", "O", "O", "Mg", "Mg", "Ti", "Ti", "Ti", "Ti", "Mg", "Mg", "O", "O", "O", "O", "O", "O", "O", "O", "O", "O", "O", "O", "Mg", "Mg", "Ti", "Ti", "Ti", "Ti", "Mg", "Mg", "O", "O", "O", "O", "O", "O", "Ta", "Ta", "Ta", "Ta", "Ta", "Ta", "Ta", "Ta", "Ta", "Ta", "Ta", "Ta", "Ta", "Ta", "Ta", "Ta", "Ta", "Ta", "Ta", "Ta", "Ta", "Ta", "Ta", "Ta", "Ta", "Ta", "Ta", "Ta", "Ta", "Ta", "Ta", "Ta", "Ta", "Ta", "Ta", "Ta"], "positions_angstrom": [[-9.912, 2.451, 5.5], [-7.08, 6.624, 5.5], [-3.63, 3.218, 6.184], [-9.776, 7.39, 6.184], [-7.519, 4.124, 6.15], [-4.686, 8.296, 6.15], [-5.586, 3.898, 6.618], [-11.731, 8.07, 6.618], [-2.428, 1.843, 6.478], [-8.574, 6.015, 6.478], [-8.815, 3.041, 6.797], [-5.982, 7.214, 6.797], [-2.908, 4.89, 7.056], [-5.741, 0.718, 7.056], [-9.894, 4.713, 7.119], [-3.748, 0.54, 7.119], [-4.874, 5.633, 7.176], [-7.707, 1.461, 7.176], [-1.518, 2.239, 8.0], [-7.664, 6.412, 8.0], [-2.752, 6.767, 8.139], [-5.585, 2.595, 8.139], [-8.263, 3.43, 8.873], [-5.43, 7.602, 8.873], [-3.309, 4.28, 8.94], [-6.142, 0.107, 8.94], [-10.276, 3.95, 9.203], [-7.443, 8.123, 9.203], [-4.438, 6.082, 9.178], [-7.271, 1.909, 9.178], [-4.57, 3.1, 9.631], [-10.715, 7.272, 9.631], [-1.51, 1.04, 9.638], [-7.656, 5.212, 9.638], [-5.668, 4.873, 9.895], [-8.5, 0.7, 9.895], [-9.699, 5.748, 9.95], [-3.553, 1.576, 9.95], [-3.394, 6.539, 10.678], [-6.227, 2.367, 10.678], [-1.357, 2.782, 10.856], [-7.502, 6.955, 10.856], [-4.02, 3.56, 11.613], [-10.166, 7.735, 11.609], [-8.07, 4.455, 11.637], [-1.897, 0.274, 11.634], [-6.062, 4.114, 11.853], [-12.188, 8.289, 11.902], [-3.006, 2.04, 11.9], [-9.166, 6.207, 11.894], [-9.332, 3.282, 12.348], [-6.473, 7.459, 12.307], [-3.371, 5.344, 12.312], [-6.23, 1.199, 12.298], [-10.392, 5.055, 12.702], [-4.252, 0.823, 12.628], [-8.313, 1.756, 12.677], [-5.488, 5.875, 12.72], [-2.008, 2.541, 13.428], [-8.131, 6.634, 13.424], [-3.244, 7.166, 13.63], [-6.097, 3.062, 13.579], [-8.775, 3.756, 14.33], [-5.954, 7.862, 14.289], [-3.726, 4.671, 14.349], [-6.67, 0.482, 14.252], [-1.746, 4.359, 14.714], [-4.747, -0.055, 14.562], [-7.602, 2.242, 14.539], [-4.741, 6.442, 14.497], [-4.821, 3.337, 15.107], [-11.198, 7.85, 15.342], [-2.068, 1.31, 15.01], [-7.664, 5.287, 14.791], [-8.971, 1.16, 15.599], [-5.935, 5.386, 15.772], [-10.405, 6.115, 16.139], [-4.128, 1.626, 15.36], [-3.929, 7.026, 16.157], [-6.612, 2.886, 16.06], [-19.038, 14.923, 17.44], [-17.91, 12.289, 17.588], [-15.427, 14.029, 17.561], [-16.522, 9.485, 17.4], [-14.462, 11.266, 17.738], [-21.397, 13.251, 17.507], [-13.364, 8.509, 17.572], [-20.135, 10.29, 17.479], [-22.027, 16.026, 17.643], [-20.566, 15.459, 19.789], [-19.524, 12.677, 19.738], [-17.263, 14.542, 19.725], [-18.386, 9.903, 19.734], [-16.147, 11.76, 19.785], [-13.844, 13.615, 19.785], [-15.022, 8.968, 19.794], [-12.762, 10.813, 19.792], [-11.679, 8.032, 19.745], [-18.918, 14.997, 22.055], [-17.814, 12.215, 22.055], [-15.557, 14.069, 22.055], [-16.71, 9.433, 22.055], [-14.453, 11.288, 22.055], [-21.175, 13.142, 22.055], [-13.349, 8.506, 22.055], [-20.07, 10.36, 22.055], [-22.279, 15.924, 22.055], [-20.598, 15.46, 24.385], [-19.494, 12.679, 24.385], [-17.238, 14.533, 24.385], [-18.39, 9.897, 24.385], [-16.133, 11.751, 24.385], [-13.877, 13.606, 24.385], [-15.029, 8.97, 24.385], [-12.773, 10.824, 24.385], [-11.668, 8.042, 24.385]]}, "structure_relaxed_by_DFT": {"cell_angstrom": [[-3.312, 8.345, 0.0], [-8.978, 0.0, 0.0], [0.0, 0.0, 29.885]], "elements": ["O", "O", "O", "O", "O", "O", "Mg", "Mg", "Ti", "Ti", "Ti", "Ti", "Mg", "Mg", "O", "O", "O", "O", "O", "O", "O", "O", "O", "O", "O", "O", "Mg", "Mg", "Ti", "Ti", "Ti", "Ti", "Mg", "Mg", "O", "O", "O", "O", "O", "O", "O", "O", "O", "O", "O", "O", "Mg", "Mg", "Ti", "Ti", "Ti", "Ti", "Mg", "Mg", "O", "O", "O", "O", "O", "O", "O", "O", "O", "O", "O", "O", "Mg", "Mg", "Ti", "Ti", "Ti", "Ti", "Mg", "Mg", "O", "O", "O", "O", "O", "O", "Ta", "Ta", "Ta", "Ta", "Ta", "Ta", "Ta", "Ta", "Ta", "Ta", "Ta", "Ta", "Ta", "Ta", "Ta", "Ta", "Ta", "Ta", "Ta", "Ta", "Ta", "Ta", "Ta", "Ta", "Ta", "Ta", "Ta", "Ta", "Ta", "Ta", "Ta", "Ta", "Ta", "Ta", "Ta", "Ta"], "positions_angstrom": [[-9.912, 2.451, 5.5], [-7.08, 6.624, 5.5], [-3.63, 3.218, 6.184], [-9.776, 7.39, 6.184], [-7.519, 4.124, 6.15], [-4.686, 8.296, 6.15], [-5.586, 3.898, 6.618], [-11.731, 8.07, 6.618], [-2.428, 1.843, 6.478], [-8.574, 6.015, 6.478], [-8.815, 3.041, 6.797], [-5.982, 7.214, 6.797], [-2.908, 4.89, 7.056], [-5.741, 0.718, 7.056], [-9.894, 4.713, 7.119], [-3.748, 0.54, 7.119], [-4.874, 5.633, 7.176], [-7.707, 1.461, 7.176], [-1.518, 2.239, 8.0], [-7.664, 6.412, 8.0], [-2.752, 6.767, 8.139], [-5.585, 2.595, 8.139], [-8.263, 3.43, 8.873], [-5.43, 7.602, 8.873], [-3.309, 4.28, 8.94], [-6.142, 0.107, 8.94], [-10.276, 3.95, 9.203], [-7.443, 8.123, 9.203], [-4.438, 6.082, 9.178], [-7.271, 1.909, 9.178], [-4.57, 3.1, 9.631], [-10.715, 7.272, 9.631], [-1.51, 1.04, 9.638], [-7.656, 5.212, 9.638], [-5.668, 4.873, 9.895], [-8.5, 0.7, 9.895], [-9.699, 5.748, 9.95], [-3.553, 1.576, 9.95], [-3.394, 6.539, 10.678], [-6.227, 2.367, 10.678], [-1.357, 2.782, 10.856], [-7.502, 6.955, 10.856], [-4.017, 3.576, 11.59], [-10.165, 7.743, 11.584], [-8.068, 4.462, 11.608], [-1.893, 0.277, 11.608], [-6.065, 4.127, 11.858], [-12.188, 8.289, 11.919], [-2.996, 2.054, 11.911], [-9.146, 6.218, 11.91], [-9.326, 3.288, 12.353], [-6.46, 7.47, 12.322], [-3.361, 5.35, 12.333], [-6.217, 1.189, 12.297], [-10.378, 5.063, 12.705], [-4.244, 0.841, 12.628], [-8.308, 1.756, 12.649], [-5.487, 5.883, 12.697], [-1.985, 2.547, 13.422], [-8.129, 6.664, 13.431], [-3.219, 7.151, 13.613], [-6.067, 3.03, 13.531], [-8.741, 3.774, 14.311], [-5.934, 7.893, 14.273], [-3.702, 4.678, 14.325], [-6.658, 0.482, 14.248], [-1.734, 4.378, 14.716], [-4.729, 0.008, 14.568], [-7.573, 2.273, 14.494], [-4.752, 6.43, 14.507], [-4.855, 3.377, 15.07], [-11.212, 7.85, 15.296], [-2.056, 1.335, 15.002], [-7.741, 5.358, 14.868], [-8.887, 1.168, 15.599], [-5.932, 5.356, 15.698], [-10.439, 6.169, 16.124], [-4.103, 1.702, 15.397], [-3.978, 7.053, 16.141], [-6.658, 2.871, 16.053], [-19.038, 14.971, 17.466], [-17.952, 12.294, 17.562], [-15.469, 14.012, 17.542], [-16.562, 9.456, 17.456], [-14.498, 11.273, 17.691], [-21.432, 13.204, 17.533], [-13.393, 8.512, 17.587], [-20.137, 10.236, 17.472], [-22.034, 15.988, 17.63], [-20.56, 15.443, 19.779], [-19.54, 12.661, 19.712], [-17.27, 14.507, 19.695], [-18.401, 9.87, 19.707], [-16.181, 11.739, 19.754], [-13.869, 13.599, 19.758], [-15.044, 8.936, 19.788], [-12.777, 10.789, 19.74], [-11.678, 8.024, 19.72], [-18.93, 14.971, 21.961], [-17.825, 12.19, 21.961], [-15.569, 14.044, 21.961], [-16.721, 9.408, 21.961], [-14.465, 11.262, 21.961], [-21.186, 13.117, 21.961], [-13.36, 8.481, 21.961], [-20.082, 10.335, 21.961], [-22.29, 15.898, 21.961], [-20.61, 15.435, 24.291], [-19.506, 12.653, 24.291], [-17.249, 14.508, 24.291], [-18.402, 9.871, 24.291], [-16.145, 11.726, 24.291], [-13.888, 13.58, 24.291], [-15.041, 8.944, 24.291], [-12.784, 10.799, 24.291], [-11.68, 8.017, 24.291]]}, "run_times": ["search of a film's placings with PET-MAD (116 atoms): 105 s on 16 vCPUs (AMD EPYC).", "r²SCAN+rVV10 relaxation of a slab, 5 runs (36 to 116 atoms): 27 to 538 s each on 16 vCPUs (AMD EPYC, Intel Xeon).", "r²SCAN+rVV10 levels of a slab (116 atoms): 62 s on 16 vCPUs (AMD EPYC)."]}